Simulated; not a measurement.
{"formula": "Ag2S", "space_group": "Cmcm", "property": "large polarons", "method": {"name": "r²SCAN, by Fröhlich's model and Feynman's solution of it, from the band masses, the Born charges and the vibrations at Γ", "program": "dft", "known_error": "In our tests on six simple semiconductors and halides, the electrons' coupling lay within 20% of the value that follows from measurements in five (listed by Devreese, arXiv:cond-mat/0004497) and was half of it in CuCl (whose measured phonon we took from memory), and holes, edges of d or f bands and compounds of Pb, Bi or Po weren't tested."}, "notes": ["Masses are in electron masses, at the polar phonons' energy from each band edge, and α is the Fröhlich coupling. The model leaves out short-range forces, which can trap a carrier whatever its α.", "Here k is in the reciprocal vectors of the cell that is given.", "The remaining notes are on the crystal's structure and ground state.", "r²SCAN puts Cu's and Ag's filled d levels too high, so such a compound's gap is typically 0.6 to 1.1 eV too narrow, and can close."], "caution": "Some of these results are doubtful; see the notes after them.", "structure": {"cell": {"a": 4.759, "b": 6.964, "c": 7.379}, "sites": [["Ag", "4a", 0, 0, 0], ["Ag", "4c", 0, 0.3872, 0.25], ["S", "4c", 0, 0.7751, 0.25]], "relaxed_in": "r²SCAN", "starting_structure": "a measured one from the Crystallography Open Database"}, "values": {"electron_frohlich_coupling": null, "electron_polaron_binding_meV": null, "electron_polaron_mass_m_e": null, "hole_frohlich_coupling": null, "hole_polaron_binding_meV": null, "hole_polaron_mass_m_e": null, "mean_longitudinal_polar_phonon_meV": null}, "ground_state": {"method": "r²SCAN", "program": "dft", "energy_above_hull_meV_per_atom": 0, "magnetic_order": "none"}, "notes_on_the_results": {"notes": ["A polar vibration is so soft that the coupling depends on small errors in the forces. The lowest polar one lies at 33 cm⁻¹, and its kinetic energy is 100% Ag. Adding (2.5 meV)² to the square of each vibration's energy changes the coupling by more than our limit of 8%.", "ε∞ is 8.25 and ε₀ is 12.1, and 1/ε∞ − 1/ε₀, as a mean over directions, is 0.0385. The longitudinal polar modes that screen most lie between 6 and 37 meV. One mean stands for them only roughly. Of all this, only ε∞ counts as a value.", "Electrons, at a point near k = (0, 0.09, 0): the conductivity mass is 0.28, and α uses ⟨√m⟩² = 0.30. Summed over the polar modes, α is 0.70, and with a mean phonon of 15 meV the length √(ħ/2mω) is 29.0 Å. The polaron is bound by 10.6 meV, and its mass is 0.32. None of these numbers for the electrons counts as a value, since they rest on that soft vibration.", "Holes, at the zone-boundary point k = (0.5, 0.5, 0): the conductivity mass is 0.59, and α uses ⟨√m⟩² = 1.2. Summed over the polar modes, α is 1.36, and with a mean phonon of 15 meV the length √(ħ/2mω) is 14.9 Å. The polaron is bound by 20.4 meV, and its mass is 0.93. With the band's anisotropy, the coupling is taken to add to the polaron's mass as α = 2.35 would in a round band. By direction and band, the masses run from about 0.20 to 13 or more, so one mass stands for them only roughly. Another valley at Γ, 0.10 eV further from the gap, is left out. None of these numbers for the holes counts as a value, since they rest on that soft vibration.", "With so narrow a calculated gap, ε∞ and a light band's mass can be far off, and the polarons' values with them.", "The remaining notes are on the crystal's structure and ground state.", "Its volume ends 8% larger than in the measured structure from which it began, which is beyond the usual error.", "The crystal's relaxation began in space group P2_1/c with 12 atoms in the primitive cell, and ended within 0.03 Å of the higher symmetry of space group Cmcm.", "Only estimates put some other structures of this formula higher, so one may still be lower. They rest partly on a stored DFT result in the DFT code's r²SCAN+rVV10, shifted by a fit to the scale of the DFT code's r²SCAN, and partly on a structure that a learned potential relaxed, and DFT didn't."]}, "run_times": {"this_property": ["r²SCAN DFPT Γ-point phonons, permittivity and Born charges with their ground state (6 atoms, 144 k-points, 600-point k-mesh for the density and further k-points of its own for the field's response): 37 s on 16 vCPUs (AMD EPYC).", "r²SCAN single point with band energies, 4 runs (6 atoms, 96 k-points): from 6 s (bands at 4 k-points) to 11 s (bands at 105 k-points) on 4 vCPUs (AMD EPYC), summing to 32 s.", "Together these used 12 vCPU-minutes."]}}